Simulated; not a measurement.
{"formula": "YRhB4", "space_group": "Pbam", "property": "vacancy", "of": {"defect": "Rh vacancy", "charge": 0}, "method": {"name": "r²SCAN supercell, relaxed in a fixed cell", "program": "dft", "known_error": "In 25 pure metals the vacancy's energy was 0.3 eV from the measured one on average and up to 1.1 eV off; no alloy or metallic compound was checked, and of magnetic compounds only two oxides, whose O vacancies were 0.3 and 0.9 eV too high."}, "notes": ["It is in a supercell of 96 atoms that repeats every 9.3 Å.", "In the compound the chemical potential of Rh is at most its element's, and wherever it is lower, the vacancy costs less by as much.", "The remaining notes are on the crystal's structure and ground state.", "A real form can lie above another if it is made at high pressure or temperature. DFT can also misrank two forms, as r²SCAN puts rutile above anatase, and hcp Co above bcc."], "structure": {"cell": {"a": 5.954, "b": 11.547, "c": 3.557}, "sites": [["Y", "4g", 0.131, 0.1489, 0], ["Rh", "4g", 0.142, 0.4057, 0], ["B", "4h", 0.0224, 0.6922, 0.5], ["B", "4h", 0.112, 0.5467, 0.5], ["B", "4h", 0.1368, 0.9692, 0.5], ["B", "4h", 0.2109, 0.8132, 0.5]], "relaxed_in": "r²SCAN", "starting_structure": "a calculated one from the Materials Project"}, "values": {"formation_energy_with_its_atom_put_in_its_element_eV": 2.27, "the_same_with_no_atom_moved_eV": 2.62, "element_as": "fcc Rh (space group Fm-3m)", "change_of_net_moment_muB": 0.0}, "ground_state": {"method": "r²SCAN", "program": "dft", "energy_above_hull_meV_per_atom": 7, "magnetic_order": "none"}, "notes_on_the_results": {"notes": ["Relaxing moves the nearest atoms: 10 B by 0.01 Å inwards on average.", "A learned potential (PET-OMat) gave DFT its first guess, and found no other low minimum by pushing the atoms around this vacancy.", "The remaining notes are on the crystal's structure and ground state.", "The crystal lies 7 meV per atom above another structure of this formula, one built by analogy with a form of YNiB₄, in space group I4/mmm."]}, "run_times": {"this_property": ["The learned potential PET-OMat, relaxations of a supercell with a vacancy (95 atoms, 1 defect position): 31 s on 16 vCPUs (Intel Xeon).", "r²SCAN relaxation in a fixed cell, 2 runs (16 k-points): 38 s (95 atoms, 5 steps) and 44 s (96 atoms, 4 steps) on 16 vCPUs (AMD EPYC).", "r²SCAN single point, 5 runs: from 23 s (24 atoms, 600 k-points) to 2.8 min (95 atoms, 150 k-points) on 16 vCPUs (AMD EPYC), summing to 5.3 min.", "r²SCAN single point (24 atoms, 64 k-points): 12 s on 4 vCPUs (AMD EPYC).", "Together these used 1.9 vCPU-hours.", "Its runs, timed or not, include those on the perfect crystal, but not any shared ones behind its element's energy."]}}